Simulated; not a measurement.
{"formula": "Y2RhAuAl4", "space_group": "Amm2", "property": "orbital make-up of the electronic states", "method": {"name": "r²SCAN, with Löwdin's projections of the states", "program": "our DFT code", "known_error": "In our tests on 61 crystals, our DFT code and VASP agreed within 0.05 eV on a centre and 1 point on a share nine times in ten, but another choice of orbitals often changes a share by 10 to 60% of itself, and typically moves a centre by 0.1 eV, or by 0.3 for an early metal's d and 0.7 for a metal's p."}, "notes": ["Our DFT code projects the states on free atoms' orbitals, made orthogonal by Löwdin's method, and our own script averages over energy, so counts and shares are approximate.", "A shell's centre is the mean energy of the middle 80% of its filled states, over all its element's atoms, and its marks are the means around their 10% and 90% points. Its count includes its share of the bonds, so a formally empty shell has one too.", "Energies are from the Fermi level, and states are counted down to −12 eV, or −17 for Y 4d and Al 3p. A shell may have gaps between its marks, so its centre is a mean and needn't be a level. Weight in a distant band can pull a mark far out, and the centre too.", "Densities of states are of both spins, and are converged to about 5%, except beside narrow peaks and in dips. Those at the Fermi level are averaged over about 0.1 eV, so beside a steep edge they take in its tail.", "The rest of the states lies in shells that aren't named, such as most elements' outer s, or in no orbital, as between the atoms. Most metals' empty p shells aren't projected on, so their neighbours' counts and shares take in part of that weight.", "The d shell of Y is wide enough to take in part of the neighbours' states, so its weight in the filled states and at the Fermi level can be too high.", "These states are calculated without spin–orbit coupling, which would split Au 5d."], "values": {"filled_shells": {"Y 4d": {"electrons_per_atom": 2.1, "centre_eV": -2.3, "lower_mark_eV": -6.2, "upper_mark_eV": -0.3}, "Rh 4d": {"electrons_per_atom": 8.5, "centre_eV": -2.73, "lower_mark_eV": -4.1, "upper_mark_eV": -1.3}, "Au 5d": {"electrons_per_atom": 9.5, "centre_eV": -5.95, "lower_mark_eV": -6.8, "upper_mark_eV": -4.5}, "Al 3p": {"electrons_per_atom": 2.3, "centre_eV": -2.92, "lower_mark_eV": -6.7, "upper_mark_eV": -0.5}}, "states_at_the_fermi_level_per_eV_per_atom": 0.38, "mean_states_per_eV_per_atom_in_ranges_from_the_fermi_level": {"−1.5 to 0 eV": 0.56, "−0.3 to 0 eV": 0.52, "0 to 0.3 eV": 0.3, "0 to 1.5 eV": 0.4}, "shares_at_the_fermi_level_percent": {"Y 4d": 41, "Al 3p": 36, "Rh 4d": 10, "Au 5d": 2, "the rest": 11}, "states_at_the_fermi_level_per_eV_per_atom_of_its_element": {"Y 4d": 0.62, "Rh 4d": 0.29, "Au 5d": 0.059, "Al 3p": 0.28}}, "structure": {"cell": {"a": 6.978, "b": 4.252, "c": 10.341}, "sites": [["Y", "2a", 0, 0, 0], ["Y", "2b", 0.5, 0, 0.1382], ["Rh", "2a", 0, 0, 0.2781], ["Au", "2b", 0.5, 0, 0.8547], ["Al", "4c", 0.1894, 0, 0.7138], ["Al", "4c", 0.2977, 0, 0.4202]], "relaxed_in": "r²SCAN", "starting_structure": "a calculated one from the Open Quantum Materials Database"}, "ground_state": {"method": "r²SCAN", "program": "our DFT code", "energy_above_hull_meV_per_atom": 48, "magnetic_order": "none"}, "notes_on_the_results": {"notes": ["Within 1.5 eV of the Fermi level the density of states, per eV and atom and averaged over about 0.1 eV, is highest (0.87) at +1.40 eV. Within 1.5 eV of the Fermi level it is lowest (0.22) at +0.60 eV."]}, "run_times": {"this_property": ["Our DFT code, r²SCAN single point with density of states (8 atoms, 405 k-points, 2,890-point k-mesh for the density of states): 34 s on 16 vCPUs (AMD EPYC)."]}}